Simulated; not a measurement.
{"formula": "KIn2PuI6", "space_group": "R3", "property": "Bader charges", "method": {"name": "r²SCAN+U (U = 1 eV on Pu), with Bader's analysis of the density", "program": "our DFT code", "known_error": "In our tests on over 100 crystals, our DFT code's and VASP's mean charges of an element differed by 0.01 e in the median, and by about 0.3 e at most, in perchlorates, where our DFT code's match a calculation with all the electrons."}, "notes": ["A Bader charge is not an oxidation state: in a salt it's usually smaller, and in an alloy it also counts how the atoms share the space.", "Our own script averages the atoms' charges, and gives any maximum of the density on a bond between two like atoms of a non-metal or metalloid to those atoms.", "The values leave out spin–orbit coupling.", "The remaining notes are on the crystal's structure and ground state.", "r²SCAN+U can choose the wrong magnetic order, or give one to a crystal that really has none."], "caution": "The crystal's structure or ground state is in some doubt; see the notes after the results.", "values": {"mean_charges_e": {"K": 0.84, "In": 0.67, "Pu": 1.8, "I": -0.66}, "mean_basin_volumes_Å3": {"K": 23.4, "In": 34.4, "Pu": 23.3, "I": 55.5}}, "structure": {"cell": {"a": 8.652, "c": 22.174}, "sites": [["K", "3a", 0, 0, 0], ["In", "3a", 0, 0, 0.1977], ["In", "3a", 0, 0, 0.7086], ["Pu", "3a", 0, 0, 0.5103], ["I", "9b", 0.0568, 0.3444, 0.1012], ["I", "9b", 0.0512, 0.6667, 0.2659]], "relaxed_in": "r²SCAN+U (U = 1 eV on Pu)", "starting_structure": "a calculated one from the Alexandria database"}, "ground_state": {"method": "r²SCAN+U", "program": "our DFT code", "energy_above_hull_meV_per_atom": 29, "magnetic_order": "ferromagnetic", "kind_of_order_is_decided_in_this_method": false}, "notes_on_the_results": {"notes": ["The basins leave out 6% of the cell, where the density is under 0.001 electrons per bohr³.", "The remaining notes are on the crystal's structure and ground state.", "The ground state's moments on plutonium are the spins alone, without the orbital moments that spin–orbit coupling brings. The real moments on plutonium, and their order, may be quite different, or they may vanish.", "The magnetic order is undecided, since the lowest states are too close to rank with confidence. The spins lie 8.6 Å or more apart and hardly couple, so they would be paramagnetic at all but the lowest temperatures.", "An order of the f orbitals shifts atoms by up to 0.03 Å, which is averaged out in the structure that is given."]}, "run_times": {"this_property": ["Our DFT code, r²SCAN+U single point with Bader charges (10 atoms, 90 k-points, spin-polarised): 2.7 min on 16 vCPUs (Intel Xeon)."]}}